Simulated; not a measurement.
{"material": "amorphous Ta₈₄Al₁₆ oxide", "family": "optical oxide films and glasses", "design": {"base": "Ta", "second": "Al", "second_percent": 16, "third": null, "third_percent": 0, "fourth": null, "fourth_percent": 0}, "nominal_atomic_percent": {"Al": 4.79, "O": 70.06, "Ta": 25.15}, "method": "The learned potential PET-MAD-S 1.6 cooled 6 melts of about 100 atoms (starting temperature 4300 to 4400 K) at 94 to 97 K/ps, with its pressure corrected to DFT's, to 45% of their starting temperature, and then to 300 K in a few ps. r²SCAN+rVV10 then relaxed each glass's atoms and volume at 0 K. Springs kept the hot anions from pairing. So fast a quench leaves more disorder than a real glass has, and the composition may really crystallise or unmix. VASP then calculated the cells in r²SCAN+rVV10 at one k-point, without spin. A cell counts as relaxed if no force is over 0.15 eV/Å. A learned potential proposes how the ions follow a strain or a field, and directions in which it slides are pinned. That can leave one cell's modulus a fifth too high. The moduli are Voigt's averages, an upper bound. Neighbours are counted within 1.32 times the cation's usual distance to its three nearest anions, and their means are over the cations. The mean bond length averages each kind of bond's median. The formation energy is from the elements' crystals and molecules, whose runs had their own cutoff and k-meshes, with no correction. The electrons' responses are plain r²SCAN's. The spectrum is of independent electrons on a finer mesh, with the empty bands raised by HSE06's shift. Tauc's line is fitted where α is 30,000 to 200,000 per cm, and no gap is given where it ends well below the cells' lowest transitions. The index is at 633 nm, from ε∞ in a finite field, with that spectrum's dispersion.", "check_against_measurements": {"summary": "Against measurements on dense films and bulk glasses of oxides and oxynitrides, this method's mean error, and its root-mean-square error in a change, were: density 1% low and 5% (45 cases); Young's modulus 18% low and 21% (29 cases); index 1% high and 3% (34 cases); dielectric constant κ 3% low and 37% (76 cases); Tauc gap 13% low and 23% (31 cases, and 1 with no value). Over amorphous materials of all sorts, they were 1% high and 2% for 50 bond lengths, and 1% high and 13% for 53 coordination numbers. No formation energy or thermal conductivity was compared.", "properties": {"density": {"bar": "met", "least_change_taken_as_resolved": "12%"}, "Young's modulus": {"bar": "missed, with an error in a change of 21% (23% among films), against a bar of 11% and 64% for predicting no change", "least_change_taken_as_resolved": "26%"}, "refractive index": {"bar": "missed, with an error in a change of 4.1% among films, against a bar of 3.5% and 19% for predicting no change", "least_change_taken_as_resolved": "7%"}, "dielectric constant κ": {"bar": "missed, with an error in a change of 37% (45% among films), against a bar of 15% and 90% for predicting no change", "least_change_taken_as_resolved": "57%"}, "Tauc gap": {"bar": "missed, with an error in a change of 23%, against a bar of 9% and 39% for predicting no change", "least_change_taken_as_resolved": "26%"}, "mean bond length": {"bar": "missed, with an error in a change of 2.7% among films, against a bar of 2% and 22% for predicting no change", "least_change_taken_as_resolved": "4%"}, "mean coordination number": {"bar": "missed, with an error in a change of 13% (15% among films), against a bar of 10% and 69% for predicting no change", "least_change_taken_as_resolved": "17%"}}}, "density_g_per_cm3": {"mean": 6.914, "standard_error": 0.085, "cells": 6}, "youngs_modulus_gpa": {"mean": 85.285, "standard_error": 2.775, "cells": 6}, "refractive_index": {"mean": 2.022, "standard_error": 0.021, "cells": 4}, "static_dielectric_constant": {"mean": 15.792, "standard_error": 0.916, "cells": 4}, "tauc_gap_ev": {"mean": 4.751, "standard_error": 0.039, "cells": 4}, "mean_coordination": {"mean": 5.372, "standard_error": 0.025, "cells": 6}, "mean_bond_length_angstrom": {"mean": 1.93, "standard_error": 0.002, "cells": 6}, "formation_energy_ev_per_atom": {"mean": -3.042, "standard_error": 0.004, "cells": 6}, "reuss_lower_bound_on_youngs_modulus_gpa": 66.318, "neighbours": {"Al": {"O": {"number": 4.379, "median_distance_angstrom": 1.781}}, "O": {"Al": {"number": 0.302, "median_distance_angstrom": 1.781}, "Ta": {"number": 1.995, "median_distance_angstrom": 1.953}}, "Ta": {"O": {"number": 5.563, "median_distance_angstrom": 1.953}}}, "spectrum": {"note": "Near and below the gap it includes the defect states that so fast a quench leaves.", "photon_energy_ev": [3.8, 4.3, 4.8, 5.3, 5.8, 6.3, 6.8, 7.3, 7.8], "epsilon_2": [0.0, 0.0, 0.047, 0.749, 2.641, 4.402, 5.004, 4.932, 4.53]}, "notes_on_the_results": {"remarks": ["HSE06's highest filled and lowest empty levels at Γ, which may be a defect's, lie 4.91, 4.94, 4.60, 4.63 eV apart in the cells. It puts the six levels on each side of the gap 1.07 eV further apart, on average, than r²SCAN does.", "Tauc's line is fitted to the cells' mean r²SCAN spectrum of independent electrons, raised by that much, where α is 30,000 to 200,000 cm⁻¹. α first reaches 10,000 cm⁻¹ at 4.90 eV and 100,000 cm⁻¹ at 5.40 eV.", "The cells' own indices are 2.015, 1.972, 2.075, 2.024, and those cells' mean density is 6.923 g/cm³."]}, "run_times": ["melt and quench on the learned potential PET-MAD-S 1.6 (with VASP's single points, to correct its pressure), 5 runs (100 to 101 atoms): 7,829 to 11,068 s each on 4 vCPUs (AMD EPYC).", "r²SCAN+rVV10 relaxation in VASP, 6 runs (100 to 101 atoms): 412 to 1,042 s each on 16 vCPUs (AMD EPYC, Intel Xeon).", "r²SCAN response to a field in VASP, 4 runs (100 to 101 atoms): 1,281 to 2,159 s each on 16 vCPUs (AMD EPYC, Intel Xeon).", "r²SCAN+rVV10 force constants in VASP, 4 runs (100 to 101 atoms): 504 to 894 s each on 16 vCPUs (AMD EPYC, Intel Xeon).", "r²SCAN+rVV10 elastic constants in VASP, 6 runs (100 to 101 atoms): 626 to 2,433 s each on 16 vCPUs (AMD EPYC, Intel Xeon).", "HSE06 levels in VASP, 4 runs (100 to 101 atoms): 233 to 467 s each on 16 vCPUs (AMD EPYC).", "r²SCAN optical spectrum in VASP, 4 runs (100 to 101 atoms): 417 to 936 s each on 16 vCPUs (AMD EPYC).", "melt and quench on the learned potential PET-MAD-S 1.6 (100 atoms): 6,715 s on 4 vCPUs (AMD EPYC).", "r²SCAN response to a field in VASP (again, by damped steps, as the Born charges had missed their sum rule) (100 atoms): 4,142 s on 16 vCPUs (AMD EPYC)."]}